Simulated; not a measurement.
{"formula": "UFeSi", "space_group": "Pnma", "property": "surface energy and work function", "of": {"face": "(1 0 1)", "termination": "U, with USi at 0.19 Å beneath it as cut"}, "method": {"name": "r²SCAN on a slab", "program": "dft", "known_error": "In our r²SCAN tests on four faces of Fe and Ni, work functions were 0.25 to 1.0 eV too low, and Fe's mean surface energy matched measurement; other magnets' are untested."}, "notes": ["The slab was started in the crystal's magnetic order, and no other was tried at the face.", "Its f electrons can settle in other orbitals than the crystal's, which isn't checked directly. In our tests that moved a metal's surface energy by about 0.1 J/m², and made an oxide's far too high.", "The surface stress is rough: in our test on one face of a metal, it went from 0.8 to 1.9 N/m with the mesh and the thickness.", "The moments are sizes, for each element's outermost atoms, however deep those lie. Each is within a sphere whose radius is about 0.4 of its atom's shortest bond, so a change in that bond at the face changes the value by that alone.", "The cut breaks 14.6 U–Si (2.96 to 3.02 Å), 14.6 U–U (3.17 to 3.69 Å), 4.9 Fe–Si (2.46 Å) and 4.9 U–Fe (2.84 Å) bonds per nm², for the two new faces together.", "The slab is bare and stoichiometric. A learned potential (PET-OMat) chose its cut and starting positions, from which r²SCAN relaxed it, with its middle held. A reconstruction may have been missed, and no other thickness was tried.", "The values leave out spin–orbit coupling.", "The remaining notes are on the crystal's structure and ground state.", "A partly filled 5f shell has several states in r²SCAN, and a calculation can end in one that is up to 0.1 eV per atom above the lowest, with another gap and another ranking of the magnetic orders. In our tests, r²SCAN's volumes for metals with moments on uranium ran from 4% too small to 7% too large.", "DFT can miss strong correlation in the 5f bands of uranium, so the real states at the Fermi level may be quite different.", "r²SCAN can give a metal moments that are too large, or that the real one lacks, and can choose the wrong order."], "caution": "Some of these results are doubtful; see the notes after them.", "structure": {"cell": {"a": 7.13, "b": 4.233, "c": 6.578}, "sites": [["U", "4c", 0.0214, 0.25, 0.1781], ["Fe", "4c", 0.356, 0.25, 0.944], ["Si", "4c", 0.195, 0.25, 0.6139]], "relaxed_in": "r²SCAN", "starting_structure": "a measured one from the Crystallography Open Database", "slab": {"atoms": 36, "thickness_A": 14.5, "surface_cell": {"a": 4.23, "b": 9.7, "gamma": 90.0}}}, "values": {"surface_energy_J_per_m2": 1.4, "work_function_eV": 2.8, "tensile_surface_stress_averaged_over_directions_N_per_m": 1.1, "outer_atoms_move_out_from_slab_middle_A": {"U": -0.09}, "moment_within_spheres_of_topmost_atoms_μB": {"U": 2.42, "Fe": 1.05}, "their_moment_within_spheres_in_the_crystal_μB": {"U": 2.0, "Fe": 2.05}}, "ground_state": {"method": "r²SCAN", "program": "dft", "energy_above_hull_meV_per_atom": 0, "magnetic_order": "ferrimagnetic", "kind_of_order_is_decided_in_this_method": false}, "notes_on_the_results": {"notes": ["Those differ slightly, which adds to the error of any difference between the runs, and can by itself fail a check.", "The final run leaves forces of up to 0.24 eV/Å, so the slab isn't fully relaxed.", "The remaining notes are on the crystal's structure and ground state.", "Started from a learned potential's guess instead, DFT relaxes the crystal into another form, with space group Pnma and 15.94 Å³ per atom, which is 3 meV per atom lower.", "The ground state's moments on uranium are the spins alone, without the orbital moments that spin–orbit coupling brings. The real moments on uranium, and their order, may be quite different, and in many such metals they vanish.", "The magnetic order is undecided, since the lowest states are too close to rank with confidence.", "Spin–orbit coupling takes the ground state's density of states at the Fermi level from 0.74 to 0.92 per eV per atom. So large a change may come from a sharp peak, and is then unreliable."]}, "run_times": {"this_property": ["The learned potential PET-OMat, first guess at the structure, which DFT may not use (12 atoms): 14 s on 4 vCPUs (Intel Xeon).", "The learned potential PET-OMat, screening and relaxations of candidate slabs, 3 runs (at most 96 atoms): from 49 s (1 face) to 6.8 min (15 faces) on 16 vCPUs (AMD EPYC), summing to 8.6 min.", "r²SCAN relaxation in a fixed cell (36 atoms, 36 k-points, spin-polarised, cell with vacuum, 8 steps): 31 min on 16 vCPUs (AMD EPYC).", "r²SCAN single point (36 atoms, 78 k-points, spin-polarised, cell with vacuum): 24 min on 16 vCPUs (AMD EPYC).", "r²SCAN single point, 5 runs (spin-polarised): from 43 s (12 atoms, 1,170 k-points) to 2.1 min (24 atoms, 104 k-points, cell with vacuum) on 16 vCPUs (AMD EPYC), summing to 7.0 min.", "r²SCAN relaxation in a fixed cell, 2 runs (24 atoms, 54 k-points, spin-polarised, cell with vacuum, 8 steps): 2.0 to 3.5 min each on 16 vCPUs (AMD EPYC).", "Together these used 20 vCPU-hours.", "These runs were for 3 cuts of its faces together."]}}